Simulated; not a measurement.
{"formula": "Cs5TlF6", "space_group": "C2/m", "property": "refractive index and optical absorption", "method": {"name": "r²SCAN by independent particles, moved to HSE06's gap, without excitons, local fields, phonons or spin–orbit coupling", "program": "dft", "known_error": "In our tests on 54 crystals with direct gaps over 1.2 eV, it missed the refractive index measured below the gap by 3% on average, while Abbe numbers were about a quarter too high, and absorption near the edge was often only half the measured."}, "notes": ["The onsets share the error of HSE06's gap. In our tests on ten halides of Tl or Pb, HSE06 without spin–orbit coupling missed the measured gap by 0.3 eV on average, either way.", "In our tests on five halides of Tl or Pb, HSE06's gap with the coupling was 0.4 to 1.0 eV narrower than the measured one.", "Coordinates of k are in the reciprocal axes of the conventional cell.", "The remaining notes are on the crystal's structure and ground state.", "Without spin–orbit coupling, the gap in r²SCAN of a halide of Tl or Pb is typically about 10% too narrow.", "With spin–orbit coupling a gap in r²SCAN is usually too narrow, so it needn't be nearer the real one than the gap without."], "caution": "Some of these results are doubtful; see the notes after them.", "values": {"refractive_index_at_long_wavelengths": 1.6, "electronic_permittivity": 2.55, "refractive_index_at_589_nm": 1.61, "birefringence_at_long_wavelengths": 0.001, "birefringence_at_589_nm": 0.001, "abbe_number": 49, "onset_of_direct_absorption_at_1_per_μm_eV": 6.3, "onset_above_band_gap_eV": 0.08, "onset_of_direct_absorption_at_10_per_μm_eV": 6.32, "direct_absorption_at_589_nm_per_μm": 0, "efficiency_of_an_ideal_solar_cell_0.5_μm_thick_by_direct_absorption_percent": 0.0}, "structure": {"cell": {"a": 7.276, "b": 12.599, "c": 7.264, "beta": 109.51}, "sites": [["Cs", "2a", 0, 0, 0], ["Cs", "4g", 0, 0.3336, 0], ["Cs", "4h", 0, 0.1668, 0.5], ["Tl", "2d", 0, 0.5, 0.5], ["F", "4i", 0.2625, 0, 0.7431], ["F", "8j", 0.2403, 0.3407, 0.743]], "relaxed_in": "r²SCAN", "starting_structure": "a calculated one from the Alexandria database"}, "ground_state": {"method": "r²SCAN", "program": "dft", "energy_above_hull_meV_per_atom": 19, "magnetic_order": "none"}, "notes_on_the_results": {"notes": ["Every transition is moved up by 0.86 eV, which makes the least direct gap 6.30 eV, as in HSE06. The band gap in HSE06 is 6.23 eV, and without phonons nothing is absorbed between the two.", "The transition across r²SCAN's least direct gap, at the zone-boundary point k = (0.5, 0.5, 0), is allowed: its Kane energy 2|p|²/m is 1.32 eV, as a mean over polarisations.", "The polarisations' onsets lie close together: their spread, from where one reaches 1 per μm to where all do, is 0.01 eV.", "Up to 13 eV, the mean ε₂, smoothed by 0.1 eV, has peaks of 2.4 at 6.5 eV, 2.2 at 7.7 eV and 2.2 at 10.1 eV.", "Spin–orbit coupling, which is left out, narrows the least direct gap by 0.50 eV, and may move the onsets by as much."]}, "run_times": {"this_property": ["HSE06 single point with band energies (12 atoms, 3×3×3 k-mesh, bands at 11 k-points): 28 s on 16 vCPUs (Intel Xeon).", "r²SCAN single point with independent-particle optics (12 atoms, 4×4×4 k-mesh, 107 bands, k·p interpolation between the k-points): 24 s on 4 vCPUs (AMD EPYC).", "r²SCAN single point with independent-particle optics (12 atoms, 4×4×4 k-mesh, 1 k-point for the optics, 33 empty bands): 10 s on 4 vCPUs (AMD EPYC).", "Together these used 9.7 vCPU-minutes."]}}